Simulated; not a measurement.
{"formula": "ThVN3", "space_group": "P1", "property": "electric field gradients and quadrupole couplings", "method": {"name": "r²SCAN", "program": "dft", "known_error": "In our tests on 74 crystals, 83 quadrupole couplings of various elements lay typically 10% from the measured ones, and within 25% four times in five, though small ones can be far off."}, "notes": ["The gradients are for atoms at rest. Vzz is the tensor's principal value of largest size. A coupling is the size of eQVzz/h, for the isotope's tabulated quadrupole moment Q (Stone, IAEA, INDC(NDS)-0833, 2021). A site's number counts its element's sites in the structure's order.", "Spin–orbit coupling is left out, which can move the gradients at and beside Th. In our tests it moved some heavy elements' by next to nothing, and Bi's in Bi₂Se₃ by over half.", "The remaining notes are on the crystal's structure and ground state.", "The gap in r²SCAN is typically 20 to 30% too narrow, by our tests."], "caution": "Some of these results are doubtful; see the notes after them.", "values": {"sites": {"Th1": {"Vzz_1e21_V_per_m2": -31.7, "asymmetry": 0.74, "isotope": "229Th", "quadrupole_coupling_size_MHz": 2385, "highest_NQR_line_MHz": 659}, "Th2": {"Vzz_1e21_V_per_m2": 21.4, "asymmetry": 0.96, "isotope": "229Th", "quadrupole_coupling_size_MHz": 1608, "highest_NQR_line_MHz": 428}, "Th3": {"Vzz_1e21_V_per_m2": -17.1, "asymmetry": 0.94, "isotope": "229Th", "quadrupole_coupling_size_MHz": 1289, "highest_NQR_line_MHz": 344}, "Th4": {"Vzz_1e21_V_per_m2": 23.1, "asymmetry": 0.35, "isotope": "229Th", "quadrupole_coupling_size_MHz": 1736, "highest_NQR_line_MHz": 509}, "V1": {"Vzz_1e21_V_per_m2": 2.97, "asymmetry": 0.58, "Vzz_axis": "at 59° to its shortest bond (to N)", "isotope": "51V", "quadrupole_coupling_size_MHz": 3.73, "highest_NQR_line_MHz": 0.772}, "V2": {"Vzz_1e21_V_per_m2": 3.35, "asymmetry": 0.52, "Vzz_axis": "at 62° to its shortest bond (to N)", "isotope": "51V", "quadrupole_coupling_size_MHz": 4.21, "highest_NQR_line_MHz": 0.877}, "V3": {"Vzz_1e21_V_per_m2": 2.8, "asymmetry": 0.22, "Vzz_axis": "at 48° to its shortest bond (to N)", "isotope": "51V", "quadrupole_coupling_size_MHz": 3.53, "highest_NQR_line_MHz": 0.752}, "V4": {"Vzz_1e21_V_per_m2": 3.4, "asymmetry": 0.26, "Vzz_axis": "at 69° to its shortest bond (to N)", "isotope": "51V", "quadrupole_coupling_size_MHz": 4.28, "highest_NQR_line_MHz": 0.91}, "N1": {"Vzz_1e21_V_per_m2": -1.05, "asymmetry": 0.88, "isotope": "14N", "quadrupole_coupling_size_MHz": 0.519, "highest_NQR_line_MHz": 0.504}, "N2": {"Vzz_1e21_V_per_m2": -2.07, "asymmetry": 0.2, "isotope": "14N", "quadrupole_coupling_size_MHz": 1.02, "highest_NQR_line_MHz": 0.818}, "N3": {"Vzz_1e21_V_per_m2": 0.71, "asymmetry": 0.97, "isotope": "14N", "quadrupole_coupling_size_MHz": 0.352, "highest_NQR_line_MHz": 0.35}, "N4": {"Vzz_1e21_V_per_m2": -1.33, "asymmetry": 0.78, "isotope": "14N", "quadrupole_coupling_size_MHz": 0.659, "highest_NQR_line_MHz": 0.623}, "N5": {"Vzz_1e21_V_per_m2": 0.65, "asymmetry": 0.7, "isotope": "14N", "quadrupole_coupling_size_MHz": 0.32, "highest_NQR_line_MHz": 0.295}, "N6": {"Vzz_1e21_V_per_m2": -1.88, "asymmetry": 0.41, "isotope": "14N", "quadrupole_coupling_size_MHz": 0.927, "highest_NQR_line_MHz": 0.79}, "N7": {"Vzz_1e21_V_per_m2": -1.2, "asymmetry": 0.8, "isotope": "14N", "quadrupole_coupling_size_MHz": 0.592, "highest_NQR_line_MHz": 0.563}, "N8": {"Vzz_1e21_V_per_m2": 1.27, "asymmetry": 0.52, "isotope": "14N", "quadrupole_coupling_size_MHz": 0.626, "highest_NQR_line_MHz": 0.551}, "N9": {"Vzz_1e21_V_per_m2": -2.25, "asymmetry": 0.19, "isotope": "14N", "quadrupole_coupling_size_MHz": 1.11, "highest_NQR_line_MHz": 0.886}, "N10": {"Vzz_1e21_V_per_m2": -0.62, "asymmetry": 0.77, "isotope": "14N", "quadrupole_coupling_size_MHz": 0.307, "highest_NQR_line_MHz": 0.29}, "N11": {"Vzz_1e21_V_per_m2": -2.25, "asymmetry": 0.32, "isotope": "14N", "quadrupole_coupling_size_MHz": 1.11, "highest_NQR_line_MHz": 0.923}, "N12": {"Vzz_1e21_V_per_m2": 1.27, "asymmetry": 0.81, "isotope": "14N", "quadrupole_coupling_size_MHz": 0.629, "highest_NQR_line_MHz": 0.599}}}, "structure": {"cell": {"a": 5.512, "b": 5.545, "c": 7.81, "alpha": 90.23, "beta": 90.4, "gamma": 90.1}, "sites": [["Th", "1a", 0, 0, 0], ["Th", "1a", 0.0006, 0.0747, 0.4994], ["Th", "1a", 0.4926, 0.5733, 0.4988], ["Th", "1a", 0.5075, 0.4957, 0.9986], ["V", "1a", 0.0309, 0.5342, 0.2402], ["V", "1a", 0.501, 0.0626, 0.7332], ["V", "1a", 0.5237, 0.0196, 0.2326], ["V", "1a", 0.989, 0.5646, 0.7344], ["N", "1a", 0.0619, 0.5413, 0.0116], ["N", "1a", 0.1907, 0.8157, 0.2963], ["N", "1a", 0.2021, 0.8114, 0.7183], ["N", "1a", 0.2691, 0.3264, 0.2945], ["N", "1a", 0.2875, 0.3114, 0.7218], ["N", "1a", 0.4221, 0.0348, 0.0125], ["N", "1a", 0.5601, 0.0193, 0.5093], ["N", "1a", 0.6927, 0.7418, 0.2226], ["N", "1a", 0.7119, 0.7253, 0.7889], ["N", "1a", 0.7701, 0.2361, 0.219], ["N", "1a", 0.7758, 0.2236, 0.7942], ["N", "1a", 0.92, 0.5121, 0.5122]], "relaxed_in": "r²SCAN", "starting_structure": "a guess, made by putting other elements into another crystal's structure, and relaxing or resizing it with learned potentials"}, "ground_state": {"method": "r²SCAN", "program": "dft", "energy_above_hull_meV_per_atom": 0, "magnetic_order": "none"}, "notes_on_the_results": {"notes": ["By Löwdin's projections, V1's d orbitals hold 3.45 electrons, and dxy + dx²−y² − (dxz + dyz)/2 − dz² is +0.09, with z along the axis of Vzz; V2's d orbitals hold 3.45 electrons, and dxy + dx²−y² − (dxz + dyz)/2 − dz² is +0.09, with z along the axis of Vzz; V4's d orbitals hold 3.45 electrons, and dxy + dx²−y² − (dxz + dyz)/2 − dz² is +0.08, with z along the axis of Vzz. These counts move charge from anions to cations, so they compare only between sites with like neighbours, and to about 0.03 electron. A positive imbalance makes Vzz more positive, but uneven p orbitals, which aren't counted, often outweigh it.", "We haven't compared a gradient at Th1, Th2, Th3 and Th4 with measurement, so the known error doesn't cover it.", "Where the asymmetry is near 1, Vzz's sign and axis say little."]}, "run_times": {"this_property": ["r²SCAN single point with electric field gradients (20 atoms, 150 k-points): 29 s on 16 vCPUs (Intel Xeon).", "r²SCAN single point (20 atoms, 150 k-points): 33 s on 16 vCPUs (Intel Xeon).", "Together these used 17 vCPU-minutes."]}}